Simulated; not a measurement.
{"formula": "LuNbO4", "space_group": "P2/c", "property": "point defect", "of": {"defect": "interstitial O"}, "method": {"name": "HSE06 supercell at one k-point, with the atoms held where r²SCAN left them after a search in PBEsol, and corrected for its size", "program": "VASP 6.6.1, with our DFT code for the band gap and the permittivities, and pydefect 0.10.1 for the correction"}, "notes": ["Charges from +2 to −2 were calculated, in a supercell of 96 atoms whose images lie 10.7 Å apart. There, at one mean-value k-point, away from Γ, VASP relaxed 17 defect structures with PBEsol, and then, with r²SCAN, the best at each charge that the defect held. A relaxation stops, often at its first step in the second functional, once it is predicted to gain under 4 meV more in the first or 8 meV in the second, and that gain is counted. One that runs out of steps may have up to 50 meV left. The size correction (after Kumagai and Oba) uses a static permittivity of 15 to 23 by axis.", "Only its likeliest places were calculated, so a lower one may have been missed. Only the nearest neighbours are listed, so longer bonds may be left out.", "In such a compound of Nb, HSE06's gap may be too wide as well as too narrow, and the levels' depths err with it.", "The remaining notes are on the crystal's structure and ground state.", "In a wide-gap oxide of Ti, V, Nb, Ta, Mo or W, the gap in r²SCAN is typically 0 to 15% below the measured edge of absorption, by our tests."], "caution": "Some of these results are doubtful; see the notes after them.", "values": {"host_band_gap_eV": 4.97, "stable_charges": [2, 0, -2], "further_charges_may_be_stable": true, "transition_levels": [{"charges": "+2/0", "above_valence_band_eV": 0.78, "below_conduction_band_eV": 4.19}, {"charges": "0/-2", "above_valence_band_eV": 2.66, "below_conduction_band_eV": 2.31}]}, "structure": {"cell": {"a": 5.051, "b": 5.358, "c": 5.246, "beta": 95.29}, "sites": [["Lu", "2e", 0, 0.2409, 0.25], ["Nb", "2f", 0.5, 0.7088, 0.25], ["O", "4g", 0.2503, 0.0744, 0.5891], ["O", "4g", 0.2605, 0.4403, 0.9799]], "relaxed_in": "r²SCAN", "starting_structure": "a calculated one from the Materials Project"}, "ground_state": {"method": "r²SCAN", "program": "our DFT code", "energy_above_hull_meV_per_atom": 0, "magnetic_order": "none"}, "notes_on_the_results": {"notes": ["VASP then ran HSE06 on five of the defect's structures and on the perfect cell, with the atoms held. Those are the states that were stable in r²SCAN or might become so, and the hybrid hasn't tested any other charge. The valence-band top is the perfect cell's highest level, moved by r²SCAN's step from its k-point to the true top, and the gap of 5.0 eV is HSE06's by our DFT code.", "As the Fermi level rises through the gap, the defect's charge goes from +2 to 0, then −2. (+2/0) lies 0.78 eV above the valence-band top and 4.19 eV below the conduction-band bottom. It takes more than one electron at once, but there the charge +1 lies 0.10 eV higher, so near that a negative U isn't shown. (0/−2) lies 2.66 eV above the valence-band top and 2.31 eV below the conduction-band bottom. It takes more than one electron at once (negative U), and there the charge −1 lies 0.32 eV higher.", "Counting from the valence-band top, the study from r²SCAN's energies, in the same gap, has (+2/+1) at 0.61 eV; (+1/0) at 0.92 eV; (0/−2) at 2.53 eV.", "At a charge of −2, it has 2 Nb at 2.15 Å, 7 O at 2.23 to 2.61 Å and 2 Lu at 2.28 to 2.44 Å. At a charge of 0, it has 1 O at 1.47 Å. At a charge of +2, it has 2 O at 1.48 Å.", "At a charge of +1, HSE06 leaves a force of 1.5 eV/Å, net of any in the perfect cell, on an atom of a localised state that misses being stable by 0.10 eV, so that state might gain up to some tenths of an eV by relaxing.", "Another form of this crystal is 5 meV per atom lower, so this one may be unstable to a distortion that this supercell can't hold."], "on_the_method": {"known_error": "This sort of defect wasn't checked systematically, but donors' levels deeper than 0.1 eV were 0.3 eV from measured ones on average, and anion vacancies' 0.5 eV."}}, "run_times": {"this_property": ["Our DFT code, r²SCAN single point (12 atoms, 72 k-points): 8 s on 4 vCPUs (Intel Xeon).", "Our DFT code, HSE06 single point with band energies (12 atoms, 40 k-points, bands at 3 k-points): 52 s on 16 vCPUs (AMD EPYC).", "Our DFT code, r²SCAN single point with band energies (12 atoms, 160 k-points, bands at 4 k-points): 13 s on 4 vCPUs (Intel Xeon).", "Our DFT code, r²SCAN DFPT Γ-point phonons, permittivity and Born charges with their ground state (12 atoms, 72 k-points, further k-points of its own for the field's response): 25 s on 16 vCPUs (AMD EPYC).", "pydefect, finite-size charge corrections, 20 runs: 2 to 3 s each on 4 vCPUs, summing to 42 s.", "Its runs, timed or not, include those on the perfect crystal, and the semilocal search for the defect's structures."]}}